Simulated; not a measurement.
{"formula": "La3SiN", "space_group": "Pnma", "property": "optical response and colour of a metal", "method": {"name": "r²SCAN+rVV10", "program": "dft", "known_error": "In our tests on 21 metals, its reflectance near 633 nm missed the measured one by 4 percentage points in the median, but by 19 to 28 in copper, TiN and AuAl₂, and in an earlier test by 38 in VN."}, "notes": ["The spectrum is that of independent particles, without local fields or spin–orbit coupling. The free electrons' damping isn't calculated, but taken as 0.1 eV. The transitions between bands are smeared by 0.1 eV, and their lifetimes, which would smooth peaks and dips, are left out.", "A reflectance is a flat surface's at normal incidence, and the colour is that of its mirror reflection in daylight. They and ε are means over polarisations. The film is free-standing and has that mean ε, and the sunlight is AM1.5G. The sphere is far smaller than the wavelength, and a value for a range is a mean over photon energy. The dip is the lowest clear local minimum from 390 to 750 nm, and its place is only rough.", "r²SCAN+rVV10 misplaces the f levels of La, so the transitions from or to them are unreliable.", "The lowest plasmon is taken as the first energy at which ε₁ rises through zero with an ε₂ under 2, or under 5 if that zero is sharp. The strongest peak of energy loss can lie far higher. Over 8 eV ε₁ often grazes zero, so the plasmon can be many eV wide, and another zero could have counted. Its energy hasn't been tested against measurement."], "values": {"unscreened_plasma_energy_of_free_electrons_eV": 2.43, "least_unscreened_plasma_energy_over_polarisations_eV": 2.2, "polarisation_of_plasmon_and_onset": "along a", "lowest_plasmon_eV": 11.94, "interband_onset_eV": null, "reflectance_percent": {"450 nm": 42, "550 nm": 47, "633 nm": 47, "650 nm": 47}, "permittivity_at_633_nm": {"ε1": 2.4, "ε2": 16}, "dip_in_reflectance": {"wavelength_nm": 420, "reflectance_percent": 40}, "interband_ε2": {"0.5 eV": 48, "0.75 eV": 24, "1 eV": 17, "1.25 eV": 16, "1.5 eV": 16, "2 eV": 15, "3 eV": 11, "5 eV": 7.0}, "colour_CIELAB": {"L*": 74, "a*": -2, "b*": 5, "C*": 5}, "sunlight_absorbed_by_an_opaque_piece_percent": 51, "daylight_through_a_10_nm_film_percent": 31, "width_of_hyperbolic_range_eV": 0.0, "absorption_of_a_small_sphere_in_water_um2_per_um3": {"400 to 700 nm": 18, "700 to 1350 nm": 7.2}, "mean_interband_ε2_from_800_to_2500_nm": 22}, "structure": {"cell": {"a": 7.166, "b": 10.142, "c": 6.856}, "sites": [["La", "4c", 0.021, 0.25, 0.0569], ["La", "8d", 0.1963, 0.0294, 0.6951], ["Si", "4c", 0.4507, 0.25, 0.9822], ["N", "4a", 0, 0, 0]], "relaxed_in": "r²SCAN+rVV10", "starting_structure": "a calculated one from the Alexandria database"}, "ground_state": {"method": "r²SCAN+rVV10", "program": "dft", "energy_above_hull_meV_per_atom": 19, "magnetic_order": "none"}, "notes_on_the_results": {"notes": ["The free electrons' plasma energy is 2.43 eV (2.7 along a, 2.3 along b and 2.2 along c). The plasmon is given for light polarised along a, where the crystal conducts best. That polarisation's ε₁ first rises through zero at 1.11 eV, but with an ε₂ of 19 that is too damped to count as a plasmon. The lowest zero that is sharp, or has little loss, is the plasmon at 11.94 eV.", "For light polarised along a, the ε₂ of the transitions between bands is already over 1 at 0.3 eV, the lowest energy that is looked at, so no onset is given. A clear window, in which it stays under 1 just above the plasmon, is looked for only where the plasmon lies under 5 eV.", "At 633 nm, depending on the polarisation, it reflects 49% along a, 43% along b and 48% along c, a contrast of 6 points.", "The absorption of a small sphere of it in water has no strong, clear peak between 0.5 and 5 eV, but rises to 65 μm² per μm³ by 5 eV. The sphere's plasmon needs ε₁ near −3.5 and a small ε₂.", "From 4.01 eV to 5.05 eV, ε₁ is negative for one polarisation and positive for another, and that is the widest of several such stretches. But to count as hyperbolic it has to be larger in size than ε₂ in both, and no such range is 0.05 eV wide. Within that stretch it comes nearest at 4.60 eV, where ε is −0.80 + 6.4i along a, 1.0 + 7.4i along b and −0.32 + 7.5i along c."]}, "run_times": {"this_property": ["r²SCAN+rVV10 single point with independent-particle optics (20 atoms, 144 k-points, 72-point k-mesh for the optics, 368 bands, k·p interpolation between the k-points): 1.9 min on 16 vCPUs (AMD EPYC)."]}}